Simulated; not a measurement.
{"formula": "C4H4BaO6", "space_group": "P2_1/c", "property": "band gap", "method": {"name": "HSE06, without phonons or spin–orbit coupling, but for the values that name the coupling", "program": "dft"}, "notes": ["HSE06's band edges were sought on its k-mesh, at points where the ground state's bands lie at or near their edges, and where its own levels pointed to a narrower gap. So a place that symmetry doesn't fix is usually taken from those bands, and is only rough.", "Coordinates of k are in the reciprocal axes of the conventional cell."], "structure": {"cell": {"a": 8.138, "b": 10.184, "c": 7.183, "beta": 91.93}, "sites": [["Ba", "4e", 0.2401, 0.1159, 0.4104], ["H", "4e", 0.1109, 0.6353, 0.4238], ["H", "4e", 0.1678, 0.6528, 0.0657], ["H", "4e", 0.3991, 0.5862, 0.4774], ["H", "4e", 0.461, 0.0589, 0.7498], ["C", "4e", 0.1557, 0.0702, 0.8778], ["C", "4e", 0.1738, 0.5744, 0.3226], ["C", "4e", 0.3565, 0.6076, 0.3339], ["C", "4e", 0.3905, 0.7462, 0.8071], ["O", "4e", 0.103, 0.5929, 0.141], ["O", "4e", 0.1076, 0.151, 0.7557], ["O", "4e", 0.1991, 0.1001, 0.0422], ["O", "4e", 0.2893, 0.6654, 0.8659], ["O", "4e", 0.4457, 0.5335, 0.2045], ["O", "4e", 0.4756, 0.2158, 0.768]], "relaxed_in": "r²SCAN+rVV10", "starting_structure": "a measured one from the Crystallography Open Database"}, "values": {"band_gap_eV": 6.36, "gap_type": "indirect", "valence_top_at": "near k = (0, 0.25, 0)", "conduction_bottom_at": "zone-boundary point k = (0.5, 0, 0)", "least_direct_gap_eV": 6.39, "least_direct_gap_at": "near k = (0.27, 0.22, −0.04)", "band_gap_with_spin_orbit_eV": 6.36}, "ground_state": {"method": "r²SCAN+rVV10", "program": "dft", "energy_above_hull_meV_per_atom": 128, "band_gap_eV": 5.04, "magnetic_order": "none"}, "notes_on_the_results": {"notes": ["Spin–orbit coupling doesn't change the gap in r²SCAN on this structure, and so is taken not to change HSE06's."], "on_the_method": {"known_error": "In our tests on 19 crystals other than halides to which it gave over 6 eV, HSE06 missed the measured gap, mostly an edge of absorption, by 0.65 eV on average, and was usually too narrow."}}, "run_times": {"this_property": ["HSE06 single point with band energies (60 atoms, 12 k-points, bands at 8 k-points): 54 s on 16 vCPUs (AMD EPYC).", "r²SCAN single point, 2 runs (60 atoms): 8 s (16 k-points) and 20 s (72 k-points) on 16 vCPUs (AMD EPYC).", "r²SCAN single point with band energies, 3 runs (60 atoms, 16 k-points): from 15 s (bands at 15 k-points) to 38 s (bands at 69 k-points) on 16 vCPUs (AMD EPYC), summing to 78 s.", "r²SCAN+SOC single point with band energies (60 atoms, 16 k-points, with a search for the band edges over many further k-points): 29 s on 16 vCPUs (AMD EPYC).", "Together these used 50 vCPU-minutes.", "Of these, the runs added for a study of the band edges with spin–orbit coupling (methods run: r²SCAN, r²SCAN+SOC) used 36 vCPU-minutes.", "A calculation may also rest on runs that weren't added for it."]}}